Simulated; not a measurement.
{"formula": "CaMg2BiAs", "space_group": "P3m1", "property": "relaxed structure and formation energy", "method": {"name": "r²SCAN+rVV10", "program": "our DFT code", "known_error": "On compounds with a large volume per atom in our tests, it missed measured formation enthalpies by 0.06 eV per atom and volumes by 1.7% on average. Its competing phases and elements may have used any of our builds. Put on one zero, their energies agreed within 0.13 meV per atom in nine of ten, but about one magnetic run in fifty ended in another state."}, "notes": ["A learned potential took the relaxation's first steps, and DFT finished it. No distortion of lower symmetry was looked for, except any that an order of spins or orbitals brings, so the crystal may be unstable against one.", "The values with spin–orbit coupling rest on a further run, with no atom moved. All the others leave it out. In our tests on six compounds, our DFT code and VASP differed by 0.01 eV per atom on average in the coupling's effect on the formation energy.", "The hull is built from a list of measured and predicted phases of these elements, in the same method. Most of those were relaxed by a learned potential and then loosely by DFT, which in a few left the potential's cell as it was.", "Without spin–orbit coupling, which lowers free atoms of Tl, Pb, Bi and Po, the cohesive energy is too high.", "A label such as Mg1 counts that element's sites, in the structure's order.", "Our list of phases has no other structure of this formula, so none was compared.", "Its two gaps alone don't show whether spin–orbit coupling has inverted the bands.", "Without spin–orbit coupling, the gap in r²SCAN+rVV10 of a compound of Pb, Bi or Po can be far wider than the real one, as it is in PbTe and Bi₂Te₃.", "With spin–orbit coupling a gap in r²SCAN+rVV10 is usually too narrow, unless the bands are inverted, so it needn't be nearer the real one than the gap without."], "values": {"formation_energy_eV_per_atom": -0.879, "energy_above_hull_meV_per_atom": 38, "cohesive_energy_eV_per_atom": 3.17, "band_gap_eV": 1.13, "gap_is_direct": false, "least_direct_gap_eV": 1.16, "density_g_per_cm3": 4.71, "volume_Å3_per_atom": 26.29, "magnetic_order": "none", "formation_energy_with_spin_orbit_eV_per_atom": -0.866, "band_gap_with_spin_orbit_eV": 0.6, "least_direct_gap_with_spin_orbit_eV": 0.64, "dimensions_of_bonding": 3, "is_polar": true, "nearest_neighbours_Å": {"Mg–As": 2.69, "Mg–Bi": 2.83, "Ca–As": 3.14}, "neighbours": {"Ca": "3 As at 3.14 Å and 3 Bi at 3.23 Å", "Mg1": "3 As at 2.73 Å and 1 Bi at 2.99 Å [MgAs₃Bi tetrahedron]", "Mg2": "1 As at 2.69 Å and 3 Bi at 2.83 Å [MgAsBi₃ tetrahedron]", "Bi": "4 Mg (3 at 2.83 and 1 at 2.99 Å) and 3 Ca at 3.23 Å", "As": "4 Mg (1 at 2.69 and 3 at 2.73 Å) and 3 Ca at 3.14 Å"}, "shortest_distances_of_other_pairs_Å": {"Mg–Mg": 3.24, "Ca–Mg": 3.62}, "lowest_mixture_of_other_formulas": [{"formula": "CaMg2As2", "space_group": "P-3m1", "share_of_atoms": 0.5, "formation_energy_eV_per_atom": -1.136, "structure_is_from": "the Materials Project"}, {"formula": "CaMg2Bi2", "space_group": "P-3m1", "share_of_atoms": 0.5, "formation_energy_eV_per_atom": -0.698, "structure_is_from": "the Materials Project"}], "energy_above_that_mixture_meV_per_atom": 38}, "structure": {"cell": {"a": 4.535, "c": 7.38}, "sites": [["Ca", "1a", 0, 0, 0], ["Mg", "1b", "1/3", "2/3", 0.3395], ["Mg", "1c", "2/3", "1/3", 0.5992], ["Bi", "1b", "1/3", "2/3", 0.7441], ["As", "1c", "2/3", "1/3", 0.2346]], "relaxed_in": "r²SCAN+rVV10", "before_relaxation": {"source": "a calculated one from the Open Quantum Materials Database", "space_group": "P3m1", "cell": {"a": 4.563, "c": 7.397}, "sites": [["Ca", "1a", 0, 0, 0], ["Mg", "1b", "1/3", "2/3", 0.3371], ["Mg", "1c", "2/3", "1/3", 0.5961], ["Bi", "1b", "1/3", "2/3", 0.7454], ["As", "1c", "2/3", "1/3", 0.2282]]}}, "notes_on_the_results": {"notes": ["Through its 3 As, Ca shares edges with 3 Mg, and corners with 6 Ca (Ca–As–Ca 93°) and 6 Mg. Through its 3 As, Mg1 shares edges with 3 Ca, and corners with 3 Ca and 9 Mg (Mg–As–Mg 74 to 112°). Through its 1 As, Mg2 shares corners with 3 Ca and 3 Mg (Mg–As–Mg 74°). That count leaves out Bi.", "The formation energy is relative to fcc Ca, hcp Mg, rhombohedral Bi and grey As.", "No moments survive from a start with parallel spins.", "The band gap is indirect, from Γ to M. The least direct gap lies at Γ."]}, "run_times": {"relaxation_and_ground_state": ["The learned potential PET-MAD, first guess at the structure, which DFT may not use (5 atoms): 13 s on 4 vCPUs (AMD EPYC).", "Our DFT code, r²SCAN+rVV10 single point, 3 runs (5 atoms): from 4 s (75 k-points) to 10 s (75 k-points, spin-polarised) on 4 vCPUs (AMD EPYC), summing to 23 s.", "Our DFT code, r²SCAN+rVV10 relaxation (5 atoms, 75 k-points, 5 steps): 10 s on 4 vCPUs (AMD EPYC).", "Our DFT code, r²SCAN+rVV10 single point with band energies, 2 runs (5 atoms, 75 k-points): 7 s (bands at 25 k-points) and 14 s (bands at 68 k-points) on 4 vCPUs (AMD EPYC).", "Our DFT code, r²SCAN+rVV10+SOC single point with band energies (5 atoms, 75 k-points, bands at 9 k-points): 15 s on 4 vCPUs (AMD EPYC).", "Our DFT code, r²SCAN+rVV10+SOC single point with band energies (5 atoms, 75 k-points, with a search for the band edges over many further k-points): 6 s on 16 vCPUs (AMD EPYC).", "Together these used 7.1 vCPU-minutes."]}}